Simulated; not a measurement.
{"formula": "Tl2InGaSe4", "space_group": "I-4", "property": "relaxed structure and formation energy", "method": {"name": "r²SCAN+rVV10", "program": "our DFT code"}, "notes": ["A learned potential took the relaxation's first steps, and DFT finished it. No distortion of lower symmetry was looked for, except any that an order of spins or orbitals brings, so the crystal may be unstable against one.", "The values with spin–orbit coupling rest on a further run, with no atom moved. All the others leave it out. In our tests on six compounds, our DFT code and VASP differed by 0.01 eV per atom on average in the coupling's effect on the formation energy.", "The hull is built from a list of measured and predicted phases of these elements, in the same method. Most of those were relaxed by a learned potential and then loosely by DFT, which in a few left the potential's cell as it was.", "Without spin–orbit coupling, which lowers free atoms of Tl, Pb, Bi and Po, the cohesive energy is too high.", "A label such as Tl1 counts that element's sites, in the structure's order.", "The formation energy is relative to hcp Tl, fcc In, α-Ga and trigonal Se.", "Our list of phases has no other structure of this formula, so none was compared.", "The gap in r²SCAN+rVV10 is typically 20 to 30% too narrow, by our tests.", "With spin–orbit coupling a gap in r²SCAN+rVV10 is usually too narrow, so it needn't be nearer the real one than the gap without."], "structure": {"cell": {"a": 7.45, "c": 8.372}, "sites": [["Tl", "2a", 0, 0, 0], ["Tl", "2c", 0, 0.5, 0.25], ["In", "2b", 0, 0, 0.5], ["Ga", "2d", 0, 0.5, 0.75], ["Se", "8g", 0.1737, 0.2659, 0.6257]], "relaxed_in": "r²SCAN+rVV10", "before_relaxation": {"source": "a calculated one from the Alexandria database", "space_group": "I-4", "cell": {"a": 7.469, "c": 9.026}, "sites": [["Tl", "2a", 0, 0, 0], ["Tl", "2c", 0, 0.5, 0.25], ["In", "2b", 0, 0, 0.5], ["Ga", "2d", 0, 0.5, 0.75], ["Se", "8g", 0.1729, 0.2646, 0.6279]]}}, "values": {"formation_energy_eV_per_atom": -0.606, "energy_above_hull_meV_per_atom": 64, "cohesive_energy_eV_per_atom": 3.25, "band_gap_eV": 1.97, "gap_is_direct": false, "least_direct_gap_eV": 2.22, "density_g_per_cm3": 6.5, "volume_Å3_per_atom": 29.04, "magnetic_order": "none", "formation_energy_with_spin_orbit_eV_per_atom": -0.568, "band_gap_with_spin_orbit_eV": 1.71, "least_direct_gap_with_spin_orbit_eV": 1.9, "dimensions_of_bonding": 3, "is_polar": false, "nearest_neighbours_Å": {"Ga–Se": 2.41, "In–Se": 2.59, "Tl–Se": 3.17}, "neighbours": {"Tl1": "4 Se at 3.17 Å [TlSe₄, with angles of 96 and 141°]", "Tl2": "8 Se (4 at 3.30 and 4 at 3.82 Å)", "In": "4 Se at 2.59 Å [InSe₄, with angles of 100 and 132°]", "Ga": "4 Se at 2.41 Å [GaSe₄, with angles of 101 and 129°]", "Se": "1 Ga at 2.41 Å, 1 In at 2.59 Å (Ga–Se–In 117°) and 4 Tl (2 at 3.17 to 3.30 and 2 at 3.82 to 3.93 Å)"}, "lowest_mixture_of_other_formulas": [{"formula": "TlGaSe2", "space_group": "I4/mcm", "share_of_atoms": 0.5, "formation_energy_eV_per_atom": -0.675, "structure_is_from": "the Materials Project"}, {"formula": "TlInSe2", "space_group": "I4/mcm", "share_of_atoms": 0.5, "formation_energy_eV_per_atom": -0.666, "structure_is_from": "the Materials Project"}], "energy_above_that_mixture_meV_per_atom": 64}, "notes_on_the_results": {"notes": ["Through its 4 Se, Tl1 shares edges with 4 Tl, and corners with 4 In and 4 Ga. Through its 8 Se, Tl2 shares edges with 4 Tl, 4 In and 2 Ga, and corners with 8 Tl and 4 Ga. Through its 4 Se, In shares edges with 4 Tl, and corners with 4 Tl and 4 Ga. Through its 4 Se, Ga shares edges with 2 Tl, and corners with 8 Tl and 4 In.", "No moments survive from a start with parallel spins.", "The band gap is indirect, from a point near k = (0, 0, 0.67) to a point near k = (0.47, 0.03, 0). The least direct gap lies at a point near k = (0.5, 0, 0). Here k is in the reciprocal axes of the conventional cell."], "on_the_method": {"known_error": "On compounds with a large volume per atom in our tests, it missed measured formation enthalpies by 0.06 eV per atom and volumes by 1.7% on average. Its competing phases and elements may have used any of our builds. Put on one zero, their energies agreed within 0.13 meV per atom in nine of ten, but about one magnetic run in fifty ended in another state."}}, "run_times": {"relaxation_and_ground_state": ["The learned potential PET-MAD, first guess at the structure, which DFT may not use (8 atoms): 9 s on 4 vCPUs (AMD EPYC).", "Our DFT code, r²SCAN+rVV10 single point, 2 runs (8 atoms): 12 s (3×3×3 k-mesh) and 24 s (45 k-points, spin-polarised) on 4 vCPUs (Intel Xeon).", "Our DFT code, r²SCAN+rVV10 relaxation (8 atoms, 45 k-points, 6 steps): 19 s on 4 vCPUs (Intel Xeon).", "Our DFT code, r²SCAN+rVV10 relaxation (8 atoms, 192 k-points, 3 steps): 15 s on 16 vCPUs (Intel Xeon).", "Our DFT code, r²SCAN+rVV10 single point with band energies, 4 runs (8 atoms, 45 k-points): from 16 s (bands at 15 k-points) to 33 s (bands at 43 k-points) on 4 vCPUs (Intel Xeon), summing to 1.8 min.", "Our DFT code, r²SCAN+rVV10+SOC single point with band energies, 2 runs (8 atoms, 3×3×3 k-mesh): 5 s (with a search for the band edges over many further k-points) and 14 s (bands at 12 k-points) on 16 vCPUs.", "Together these used 20 vCPU-minutes."]}}